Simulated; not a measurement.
{"formula": "BiInTeS2", "space_group": "P2_1/m", "property": "point defect", "of": {"defect": "interstitial H"}, "method": {"name": "r²SCAN+rVV10 supercell at one k-point, searched from several starting structures in PBEsol, corrected for its size, and set against HSE06's band edges", "program": "VASP 6.6.1, with our DFT code for the band edges and the permittivity, and pydefect 0.10.1 for the correction", "known_error": "Hydrogen's levels were 0.07 eV from measured ones on average in eight semiconductors; formation energies were 0.5 eV off for Schottky and Frenkel pairs, nearly all in halides, and a like calculation of neutral oxygen vacancies was 0.8 eV off."}, "notes": ["Charges from +1 to −1 were calculated, in a supercell of 50 atoms whose images lie 11.0 Å apart. There, at one mean-value k-point, away from Γ, VASP relaxed twelve defect structures with PBEsol, and then, with r²SCAN+rVV10, the best at each charge that the defect held. A relaxation stops, often at its first step in the second functional, once it is predicted to gain under 4 meV more in the first or 8 meV in the second, and that gain is counted. One that runs out of steps may have up to 50 meV left. The size correction (after Kumagai and Oba) uses a static permittivity of 20 to 109 by axis.", "H₂ is taken as no richer than at 1000 K and 1 bar, and all else is at 0 K. Steam and hydrogen's other gaseous compounds are counted only as solids at 0 K, so in a crystal that hydrogen reduces easily the true formation energy is higher.", "Only its likeliest places were calculated, so a lower one may have been missed. Only the nearest neighbours are listed, so longer bonds may be left out.", "The remaining notes are on the crystal's structure and ground state.", "With spin–orbit coupling a gap in r²SCAN+rVV10 is usually too narrow, so it needn't be nearer the real one than the gap without."], "caution": "The crystal's structure or ground state is in some doubt; see the notes after the results.", "structure": {"cell": {"a": 6.748, "b": 5.321, "c": 7.947, "beta": 96.66}, "sites": [["Bi", "2e", 0.2416, 0.25, 0.4084], ["In", "2e", 0.1172, 0.25, 0.8619], ["Te", "2e", 0.4946, 0.25, 0.7628], ["S", "2e", 0.9015, 0.25, 0.5711], ["S", "2e", 0.9453, 0.25, 0.1215]], "relaxed_in": "r²SCAN+rVV10", "starting_structure": "a calculated one from the Alexandria database"}, "values": {"host_band_gap_eV": 1.61, "stable_charges": [1, -1], "transition_levels": [{"charges": "+1/-1", "above_valence_band_eV": 1.4, "below_conduction_band_eV": 0.22}], "formation_energy_with_fermi_level_at_valence_band_top_eV": {"+1": 0.13, "-1": 2.92}, "formation_energy_with_fermi_level_in_mid_gap_eV": 0.93, "growth_for_these_energies": {"favours_the_defect": "most", "chemical_potentials_from_elements_at_0_K_eV": {"H": -0.71}, "in_equilibrium_with": ["H₂ gas at 1000 K and 1 bar"]}}, "ground_state": {"method": "r²SCAN+rVV10", "program": "our DFT code", "energy_above_hull_meV_per_atom": 110, "magnetic_order": "none"}, "notes_on_the_results": {"notes": ["Aligned by the mean electrostatic potential, HSE06's valence-band top lies 0.21 eV below r²SCAN+rVV10's, and its conduction-band bottom 0.12 eV above r²SCAN+rVV10's, whose gap is 1.27 eV with the supercell's settings. These values leave out spin–orbit coupling, which narrows the ground state's gap by 0.12 eV. Unless it is said below, a deep level stays put while those edges move, so its depth changes by that edge's shift.", "The level (+1/−1) takes more than one electron at once (negative U), and there the charge 0 lies 0.21 eV higher by a hydrogen-like estimate.", "At a charge of +1, it has 1 S at 1.37 Å. At a charge of −1, it has 1 In at 1.89 Å and 1 Bi at 2.17 Å.", "The remaining notes are on the crystal's structure and ground state.", "Spin–orbit coupling narrows the gap in r²SCAN+rVV10 little, if at all. In our tests on such compounds of Pb, Bi or Po, that gap was typically 20 to 30% narrower than HSE06's, which may itself be too wide."]}, "run_times": {"this_property": ["Our DFT code, r²SCAN single point, 2 runs (10 atoms): 6 s (36 k-points) and 17 s (150 k-points) on 4 vCPUs (AMD EPYC).", "Our DFT code, r²SCAN single point with band energies (10 atoms, 36 k-points, bands at 97 k-points): 9 s on 16 vCPUs (AMD EPYC).", "Our DFT code, r²SCAN single point with band energies, 4 runs (10 atoms): from 9 s (36 k-points, bands at 10 k-points) to 22 s (36 k-points, bands at 67 k-points) on 4 vCPUs, summing to 55 s.", "Our DFT code, HSE06 single point with band energies (10 atoms, 75 k-points, bands at 9 k-points): 6.4 min on 16 vCPUs (AMD EPYC).", "Our DFT code, r²SCAN DFPT Γ-point phonons, permittivity and Born charges with their ground state (10 atoms, 60 k-points, 280-point k-mesh for the density and further k-points of its own for the field's response): 98 s on 16 vCPUs (AMD EPYC).", "Our DFT code, r²SCAN DFPT Γ-point phonons with their ground state (10 atoms, 210 k-points): 56 s on 16 vCPUs (AMD EPYC).", "pydefect, finite-size charge corrections, 12 runs: 2 to 3 s each on 4 vCPUs (AMD EPYC), summing to 29 s.", "Its runs, timed or not, include those on the perfect crystal, and any on an element, but not those behind its hull of competing phases."]}}